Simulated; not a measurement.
{"property": "energy of a planar fault in a random alloy", "host": "Au", "host_structure": "fcc", "alloy": "Au(1−x)Pd(x) at x = 0.25", "fault": "intrinsic stacking fault on (1 1 1)", "series": ["The intrinsic stacking fault on (1 1 1) in fcc Au(1−x)Pd(x)"], "definition": "The energy is the excess over the same cell before it slips, for each unit of area. It's the mean over six planes, each slipped in turn, with no atoms changing places, and so with no segregation. The alloy is taken as random, in the host's structure, and needn't be stable so.", "method": "r²SCAN, with plane waves and PAW, in a leaning periodic cell of 72 atoms with no vacuum, and one fault in its 14 Å. The cell is a special quasirandom one of our own making, with as many guests in each plane, annealed so that their pairs, and the changes in those on slipping, are near a random alloy's. Its volume and atoms were relaxed. After each slip the atoms and the cell's height relaxed again. The plane waves faded out smoothly about a cutoff of 420 eV, with Gaussian smearing of 0.2 eV, and energies are taken to zero width. It was relaxed on 3×3×2 k-points, and its energy is on 5×5×4. The DFT code's search for lower electronic states ran on each final structure, on the coarser mesh, and included magnetic ones. PBEsol and RPBE repeated every slip as single points on r²SCAN's structures, at 360 and 360 eV. The structures were scaled by 0.990 for PBEsol and 1.018 for RPBE, which brings the pure host to that functional's own volume. There is no spin–orbit coupling, and no vibration or temperature. r²SCAN took 3 such cells, from different seeds, and the energy is their mean. The other methods took the first alone, and add r²SCAN's change from that to the mean. The details below are the first's.", "known_errors": "The changes from the pure host missed their check against six measured alloys, of Cu, Ag, Ni and Ge. All fell, as measured, but five fell too far, and the median error was 91% (19 mJ/m²). In Cu that can take the energy below zero, where the measured ones stay positive. The one semiconductor was GeSi, whose measured change is within its own error. Real alloys needn't be random. Denser k-meshes moved three metallic alloys' energies by about 2 mJ/m² or less, which is up to a third of a small one. Six pure metals in this short cell were within 3 mJ/m² of their own records, which is 16% for Ag. Dilute cells from different seeds can be alike, and then understate the error. ", "fault_energy_mJ_per_m2": {"r2SCAN": 76.0, "PBEsol": 87.9, "RPBE": 62.3}, "agreement": "The methods agree on the sign. They span 25.6, or 34% of their mean size.", "by_cell_r2SCAN_mJ_per_m2": [76.1, 75.4, 76.5], "by_slip_mJ_per_m2": {"r2SCAN": [65.0, 53.2, 87.6, 74.6, 77.2, 99.0], "PBEsol": [78.3, 67.9, 98.2, 86.6, 88.9, 108], "RPBE": [53.5, 43.8, 71.8, 61.0, 63.3, 81.2]}, "standard_deviation_of_single_slips_r2SCAN_mJ_per_m2": 16.2, "at_the_fault_r2SCAN": {"on_the_coarser_mesh_mJ_per_m2": 64.8, "expansion_along_the_normal_ang": 0.05, "bonds_across_a_plane": {"Au–Au": {"count": 20.3, "mean_ang": 2.909}, "Au–Pd": {"count": 13.3, "mean_ang": 2.885}, "Pd–Pd": {"count": 2.3, "mean_ang": 2.897}}}, "before_the_slip_r2SCAN": {"a_ang": 4.069, "a_over_the_host's": 0.9866, "bonds_in_the_cell": {"Au–Au": {"count": 243.0, "mean_ang": 2.891}, "Au–Pd": {"count": 162.0, "mean_ang": 2.859}, "Pd–Pd": {"count": 27.0, "mean_ang": 2.867}}, "mean_bader_charges_e": {"Au": -0.02, "Pd": 0.07}, "cell_ang": [[8.632, -4.984, 0.0], [0.0, 9.967, 0.0], [0.0, 0.0, 14.096]], "atoms_ang": ["Au 1.451 0.828 1.179", "Au 2.880 3.359 1.217", "Au 4.310 0.784 1.185", "Au 5.735 3.353 1.190", "Au 7.176 0.820 1.166", "Au 0.034 8.315 1.148", "Au 1.465 5.840 1.160", "Pd 2.897 -1.691 1.168", "Pd 4.323 5.833 1.182", "Pd 5.728 -1.683 1.169", "Au 7.150 -4.097 1.183", "Au -0.024 3.335 1.161", "Au 2.855 1.697 3.567", "Pd 4.321 4.155 3.527", "Au 5.740 1.669 3.538", "Au 7.180 4.181 3.517", "Au 0.024 6.627 3.524", "Au 1.472 -0.847 3.525", "Au 2.932 6.597 3.490", "Au 4.324 -0.851 3.520", "Pd 5.753 -3.319 3.519", "Au 7.170 -0.846 3.520", "Au 0.003 1.690 3.543", "Pd 1.428 4.156 3.522", "Au 0.022 0.015 5.883", "Pd 1.425 2.491 5.891", "Pd 2.876 0.001 5.869", "Au 4.289 2.469 5.871", "Pd 5.759 0.001 5.871", "Au 7.195 2.473 5.871", "Au 0.015 4.954 5.881", "Au 1.479 7.478 5.905", "Au 2.860 4.957 5.841", "Au 4.318 -2.445 5.873", "Au 5.744 5.003 5.849", "Au 7.192 -2.489 5.888", "Au 1.425 0.823 8.209", "Au 2.846 3.346 8.217", "Au 4.299 0.800 8.184", "Au 5.755 3.343 8.211", "Au 7.206 0.806 8.222", "Au 0.023 8.293 8.222", "Pd 1.445 5.808 8.217", "Pd 2.877 -1.654 8.231", "Au 4.299 5.849 8.220", "Au 5.763 -1.662 8.233", "Pd 7.189 -4.148 8.219", "Au 0.006 3.309 8.278", "Au 2.842 1.669 10.566", "Au 4.302 4.157 10.575", "Au 5.763 1.631 10.570", "Au 7.197 4.188 10.547", "Au 0.023 6.603 10.556", "Au 1.434 -0.830 10.572", "Au 2.868 6.648 10.572", "Au 4.322 -0.853 10.578", "Au 5.806 -3.287 10.601", "Pd 7.211 -0.844 10.579", "Pd -0.001 1.676 10.570", "Pd 1.444 4.155 10.566", "Au -0.012 0.031 12.902", "Au 1.417 2.504 12.891", "Au 2.874 -0.072 12.945", "Au 4.310 2.472 12.934", "Au 5.766 -0.084 12.923", "Au 7.205 2.500 12.909", "Au 0.001 4.973 12.880", "Pd 1.436 7.477 12.908", "Au 2.877 5.027 12.927", "Pd 4.313 -2.502 12.947", "Au 5.735 5.038 12.942", "Pd 7.196 -2.488 12.923"]}, "run_times": ["r²SCAN relaxation of the perfect crystal, in the DFT code (1 atoms): 12 s on 8 vCPUs (AMD EPYC).", "r²SCAN relaxation and single point of the perfect alloy, in the DFT code, 3 runs (72 atoms): 665 to 796 s each on 16 vCPUs (AMD EPYC, Intel Xeon).", "r²SCAN relaxation and single point of the alloy, slipped on one plane, in the DFT code, 18 runs (72 atoms): 500 to 1,874 s each on 16 vCPUs (AMD EPYC, Intel Xeon).", "PBEsol search for the perfect crystal's volume, in the DFT code (1 atoms): 5 s on 8 vCPUs (AMD EPYC).", "PBEsol single points on r²SCAN's structures, in the DFT code, 7 runs (72 atoms): 226 to 453 s each on 16 vCPUs (AMD EPYC, AMD EPYC 9755, Intel Xeon).", "RPBE search for the perfect crystal's volume, in the DFT code (1 atoms): 5 s on 8 vCPUs (AMD EPYC).", "RPBE single points on r²SCAN's structures, in the DFT code, 7 runs (72 atoms): 225 to 1,219 s each on 16 vCPUs (AMD EPYC, Intel Xeon)."]}